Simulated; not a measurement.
{"formula": "Sr3CaSe4", "space_group": "P4/mmm", "property": "orbital make-up of the electronic states", "method": {"name": "r²SCAN+rVV10, with Löwdin's projections of the states", "program": "our DFT code", "known_error": "In our tests on 61 crystals, our DFT code and VASP agreed within 0.05 eV on a centre and 1 point on a share nine times in ten, but another choice of orbitals often changes a share by 10 to 60% of itself, and typically moves a centre by 0.1 eV, or by 0.3 for an early metal's d and 0.7 for a metal's p."}, "notes": ["Our DFT code projects the states on free atoms' orbitals, made orthogonal by Löwdin's method, and our own script averages over energy, so counts and shares are approximate.", "A shell's centre is the mean energy of the middle 80% of its filled states, over all its element's atoms, and its marks are the means around their 10% and 90% points. Its count includes its share of the bonds, so a formally empty shell has one too.", "Energies are from the valence-band top, and states are counted down to −17 eV. A shell may have gaps between its marks, so its centre is a mean and needn't be a level. Weight in a distant band can pull a mark far out, and the centre too.", "The shares of the highest filled and the lowest empty state are means over any states that are degenerate with them. Those within 0.3 eV can differ, since a flatter band nearby can outweigh that state.", "The rest of the states lies in shells that aren't named, such as most elements' outer s, or in no orbital, as between the atoms. Most metals' empty p shells aren't projected on, so their neighbours' counts and shares take in part of that weight.", "The empty d shells of Sr and Ca are projected on for the shares, and not for the counts.", "The d shells of Sr and Ca are wide enough to take in part of the neighbours' states, so their weight in the filled states can be too high.", "These states are calculated without spin–orbit coupling, which would split Se 4p.", "The remaining notes are on the crystal's structure and ground state.", "The gap in r²SCAN+rVV10 is typically 20 to 30% too narrow, by our tests."], "values": {"filled_shells": {"Se 4p": {"electrons_per_atom": 5.5, "centre_eV": -1.27, "lower_mark_eV": -2.2, "upper_mark_eV": -0.6}}, "shares_within_0.3_eV_of_the_valence_band_top_percent": {"Se 4p": 93, "Sr 4d": 4, "Ca 3d": 1, "the rest": 1}, "shares_within_0.3_eV_of_the_conduction_band_bottom_percent": {"Sr 4d": 77, "Ca 3d": 18, "Se 4p": 2, "the rest": 3}, "shares_of_the_highest_filled_state_percent": {"Se 4p": 99, "the rest": 1}, "shares_of_the_lowest_empty_state_percent": {"Sr 4d": 80, "Ca 3d": 17, "the rest": 3}}, "structure": {"cell": {"a": 4.364, "c": 12.317}, "sites": [["Sr", "1a", 0, 0, 0], ["Sr", "2h", 0.5, 0.5, 0.2532], ["Ca", "1b", 0, 0, 0.5], ["Se", "1c", 0.5, 0.5, 0], ["Se", "1d", 0.5, 0.5, 0.5], ["Se", "2g", 0, 0, 0.2561]], "relaxed_in": "r²SCAN+rVV10", "starting_structure": "a calculated one from the Open Quantum Materials Database"}, "ground_state": {"method": "r²SCAN+rVV10", "program": "our DFT code", "energy_above_hull_meV_per_atom": 16, "magnetic_order": "none"}, "run_times": {"this_property": ["Our DFT code, r²SCAN+rVV10 single point with density of states, 2 runs (8 atoms, 108 k-points, 845-point k-mesh for the density of states): 12 to 13 s each on 16 vCPUs (AMD EPYC).", "Of these, the runs added for the analysis of the shells (methods run: r²SCAN+rVV10) used 3.2 vCPU-minutes.", "Of these, the runs added for the analysis of the band edges (methods run: r²SCAN+rVV10) used 3.5 vCPU-minutes.", "A calculation may also rest on runs that weren't added for it."]}}